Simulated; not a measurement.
{"formula": "AgCuAl2Te4", "space_group": "I-4", "property": "point defect", "of": {"defect": "Mg on Cu's site"}, "method": {"name": "HSE06 supercell at one k-point, with the atoms held where r²SCAN+rVV10 left them after a search in PBEsol, and corrected for its size", "program": "VASP 6.6.1, with our DFT code for the band gap and the permittivities, and pydefect 0.10.1 for the correction", "known_error": "Twenty donors' levels were 0.13 eV from measured ones on average, but the eight deeper than 0.1 eV were 0.3 off and the worst 1.2."}, "notes": ["Charges from +1 to −1 were calculated, in a supercell of 48 atoms whose images lie 11.5 Å apart. There, at one mean-value k-point, away from Γ, VASP relaxed ten defect structures with PBEsol, and then, with r²SCAN+rVV10, the best at each charge that the defect held. A relaxation stops, often at its first step in the second functional, once it is predicted to gain under 4 meV more in the first or 8 meV in the second, and that gain is counted. One that runs out of steps may have up to 50 meV left. The size correction (after Kumagai and Oba) uses a static permittivity of 9.7 to 9.9 by axis.", "This Mg has its usual valence at a charge of +1, so at −1 the last electrons may be trapped on the host's atoms beside it, or lie in its own 3s shell. Only the nearest neighbours are listed, so longer bonds may be left out.", "The remaining notes are on the crystal's structure and ground state.", "r²SCAN+rVV10 puts Cu's and Ag's filled d levels too high, so such a compound's gap is typically 0.6 to 1.1 eV too narrow, and can close.", "With spin–orbit coupling a gap in r²SCAN+rVV10 is usually too narrow, so it needn't be nearer the real one than the gap without."], "caution": "Some of these results are doubtful; see the notes after them.", "values": {"host_band_gap_eV": 2.12, "stable_charges": [1, -1], "transition_levels": [{"charges": "+1/-1", "above_valence_band_eV": 1.91, "below_conduction_band_eV": 0.21}]}, "structure": {"cell": {"a": 6.16, "c": 12.05}, "sites": [["Ag", "2a", 0, 0, 0], ["Cu", "2c", 0, 0.5, 0.25], ["Al", "2b", 0, 0, 0.5], ["Al", "2d", 0, 0.5, 0.75], ["Te", "8g", 0.2372, 0.2445, 0.3692]], "relaxed_in": "r²SCAN+rVV10", "starting_structure": "a calculated one from the Open Quantum Materials Database"}, "ground_state": {"method": "r²SCAN+rVV10", "program": "our DFT code", "energy_above_hull_meV_per_atom": 7, "magnetic_order": "none"}, "notes_on_the_results": {"notes": ["VASP then ran HSE06 on three of the defect's structures and on the perfect cell, with the atoms held. Those are the states that were stable in r²SCAN or might become so, and the hybrid hasn't tested any other charge. The valence-band top is the perfect cell's highest level, moved by r²SCAN's step from its k-point to the true top, and the gap of 2.1 eV is HSE06's by our DFT code. These values leave out spin–orbit coupling, which narrows the ground state's gap by 0.14 eV.", "As the Fermi level rises through the gap, the defect's charge goes from +1 to −1. (+1/−1) lies 1.91 eV above the valence-band top and 0.21 eV below the conduction-band bottom. It takes more than one electron at once (negative U), and there the charge 0 lies 0.19 eV higher by a hydrogen-like estimate.", "Counting from the valence-band top, the study from r²SCAN+rVV10's energies, in the same gap, has (+1/−1) at 1.90 eV.", "At a charge of +1, it has 4 Te at 2.76 Å, where Cu had 4 Te at 2.58 Å. At a charge of −1, it has 4 Te at 2.76 to 2.84 Å and 1 Al at 2.91 Å, where Cu had 4 Te at 2.58 Å, and one Al atom has moved 1.9 Å towards the defect's site.", "At a charge of −1 at least one starting structure didn't settle, or rearranged the whole cell, and is left out."]}, "run_times": {"this_property": ["Our DFT code, r²SCAN single point, 2 runs (8 atoms): 10 s (36 k-points) and 19 s (200 k-points) on 4 vCPUs (AMD EPYC).", "Our DFT code, r²SCAN single point with band energies, 3 runs (8 atoms): from 14 s (36 k-points, bands at 18 k-points) to 20 s (36 k-points, bands at 62 k-points) on 4 vCPUs (AMD EPYC), summing to 48 s.", "Our DFT code, HSE06 single point with band energies (8 atoms, 4×4×4 k-mesh, bands at 2 k-points): 80 s on 16 vCPUs (AMD EPYC).", "Our DFT code, r²SCAN DFPT Γ-point phonons, permittivity and Born charges with their ground state (8 atoms, 75 k-points, 6×6×6 k-mesh for the density and further k-points of its own for the field's response): 62 s on 16 vCPUs (AMD EPYC).", "pydefect, finite-size charge corrections, 18 runs: 2 to 3 s each on 4 vCPUs (AMD EPYC), summing to 44 s.", "Its runs, timed or not, include those on the perfect crystal, and the semilocal search for the defect's structures."]}}